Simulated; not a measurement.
{"formula": "Ba2AmSnO6", "space_group": "Fm-3m", "property": "effective masses", "method": {"name": "r²SCAN without spin–orbit coupling or phonons, as the bare bands' conductivity masses, averaged over each edge's carriers at 300 K", "program": "The DFT code and BoltzTraP2 26.3.1", "known_error": "We have no test on magnets or on f bands, whose masses depend strongly on the functional."}, "notes": ["The distance to the next band is the least at one k-point, among the states within 0.1 eV of the edge.", "The masses are averaged over magnetic domains.", "A density-of-states mass is that of one band with both spins which would hold as many carriers.", "The moments are held in their order, which a real crystal may have lost at 300 K. Another order, even of nearly the same energy, can halve or double a heavy mass.", "In reality an actinide's 5f bands are much changed by spin–orbit coupling and by correlation, which are left out, so the figures for any edge that is made of them are only a rough guide.", "Coordinates of k are in the reciprocal axes of the conventional cell.", "The remaining notes are on the crystal's structure and ground state.", "Nearly all the compounds of Am from which the hull is built are copies of like elements' compounds, so a missing competing phase is likelier than usual.", "A partly filled 5f shell has several states in r²SCAN, and a calculation can end in one that is up to 0.1 eV per atom above the lowest, with another gap and another ranking of the magnetic orders. In our tests against measurement, r²SCAN bound trivalent americium too weakly, by about 0.8 eV for each Am atom, and tetravalent by 0.4. So it can make americium divalent where it really isn't.", "r²SCAN puts the filled 5f levels of americium too high and the empty ones too low, so the real gap may be much wider than r²SCAN's, as it was by 1.5 to 2 eV in our tests of three dioxides.", "r²SCAN can choose the wrong magnetic order, or give one to a crystal that really has none."], "caution": "Some of these results are doubtful; see the notes after them.", "structure": {"cell": {"a": 8.531}, "sites": [["Ba", "8c", 0.25, 0.25, 0.25], ["Am", "4a", 0, 0, 0], ["Sn", "4b", 0.5, 0.5, 0.5], ["O", "24e", 0.2578, 0, 0]], "relaxed_in": "r²SCAN", "starting_structure": "a guess, made by putting other elements into another crystal's structure, with its cell estimated from like compounds, by learned potentials and a fit to DFT's volumes"}, "values": {"electron_mass_mₑ": 1.4, "electron_density_of_states_mass_mₑ": 2.3, "effective_density_of_conduction_states_at_300_K_per_cm3": 8.9e+19, "conduction_bottom_at": "near k = (0.57, 0.54, 0)", "distance_to_the_next_conduction_band_of_its_spin_eV": 0.31, "distance_to_the_conduction_bottom_of_the_other_spin_eV": 1.94, "hole_mass_mₑ": 2.4, "hole_density_of_states_mass_mₑ": 1.8, "effective_density_of_valence_states_at_300_K_per_cm3": 6.2e+19, "valence_top_at": "Γ", "distance_to_the_next_valence_band_of_its_spin_eV": 0.36, "distance_to_the_valence_top_of_the_other_spin_eV": 1.41}, "ground_state": {"method": "r²SCAN", "program": "dft", "energy_above_hull_meV_per_atom": 0, "magnetic_order": "ferromagnetic"}, "notes_on_the_results": {"notes": ["The gap of these bands, 0.66 eV, is well under HSE06's, 2.39, so their edges may be other states than the real ones, or have other shapes.", "The remaining notes are on the crystal's structure and ground state.", "The ground state's moments on americium are the spins alone, without the orbital moments that spin–orbit coupling brings. The real moments on americium, and their order, may be quite different, or they may vanish.", "A distortion to a lower symmetry strains the crystal by up to 0.8% and shifts atoms by up to 0.04 Å, which is averaged out in the structure that is given."]}, "run_times": {"this_property": ["r²SCAN single point with band energies, 2 runs (10 atoms, 6×6×6 k-mesh, spin-polarised): 31 s (bands at 1 k-point) and 43 s (bands at 40 k-points) on 4 vCPUs (Intel Xeon).", "r²SCAN single point with band energies, 4 runs (10 atoms, 6×6×6 k-mesh, spin-polarised): from 26 s to 31 s (both of those: bands at 320 k-points) on 16 vCPUs (Intel Xeon), summing to 1.9 min.", "BoltzTraP2, band interpolation and Boltzmann transport (10 atoms, 4 bands, 482 irreducible k-points): 7 s on 4 vCPUs (AMD EPYC).", "Together these used 36 vCPU-minutes."]}}